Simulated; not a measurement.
{"formula": "Rb2Na4Be2O5", "space_group": "P4_2/mnm", "property": "band gap", "method": {"name": "HSE06, without phonons or spin–orbit coupling, but for the values that name the coupling", "program": "dft", "known_error": "In our tests on four oxides of alkali or alkaline-earth metals to which it gave over 4 eV, HSE06 was 1.0 to 1.7 eV narrower than the measured band gap."}, "notes": ["In hindsight, the tests on four oxides probably overstate HSE06's error by about a fifth, since for Li₂O and CaO they set its indirect gap against a measured one that is probably direct. With its direct gaps for those two, HSE06 is about 0.8 to 1.35 eV too narrow."], "values": {"band_gap_eV": 4.14, "gap_type": "direct", "valence_top_at": "Γ", "conduction_bottom_at": "Γ", "least_direct_gap_eV": 4.14, "band_gap_with_spin_orbit_eV": 4.14}, "structure": {"cell": {"a": 6.09, "c": 9.814}, "sites": [["Rb", "4f", 0.3154, 0.3154, 0], ["Na", "4d", 0, 0.5, 0.25], ["Na", "4e", 0, 0, 0.2276], ["Be", "4g", 0.1832, 0.8168, 0], ["O", "2a", 0, 0, 0], ["O", "8j", 0.2332, 0.2332, 0.359]], "relaxed_in": "r²SCAN", "starting_structure": "a guess, made by putting other elements into another crystal's structure, and relaxing or resizing it with learned potentials"}, "ground_state": {"method": "r²SCAN", "program": "dft", "energy_above_hull_meV_per_atom": 0, "band_gap_eV": 3.19, "magnetic_order": "none"}, "notes_on_the_results": {"notes": ["Spin–orbit coupling doesn't change the gap in r²SCAN on this structure, and so is taken not to change HSE06's."]}, "run_times": {"this_property": ["HSE06 single point with band energies (26 atoms, 18 k-points, bands at 4 k-points): 24 s on 16 vCPUs (Intel Xeon).", "r²SCAN+SOC single point with band energies (26 atoms, 36 k-points, with a search for the band edges over many further k-points): 24 s on 16 vCPUs (Intel Xeon).", "Together these used 13 vCPU-minutes.", "Of these, the runs added for a study of the band edges with spin–orbit coupling (methods run: r²SCAN+SOC) used 6.4 vCPU-minutes.", "A calculation may also rest on runs that weren't added for it."]}}